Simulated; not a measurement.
{"formula": "Sc2PtAl3", "space_group": "R-3m", "property": "plasma frequency and Fermi velocity", "method": {"name": "r²SCAN", "program": "The DFT code and BoltzTraP2 26.3.1", "known_error": "In our tests on 28 metals, its plasma frequencies missed the measured ones by 13% in the median and were mostly too high, most of all in the magnets Fe and FeSn, at 1.7 and 2.6 times the measured."}, "notes": ["BoltzTraP2 interpolated the bands from 231 irreducible k-points. The sums over the Fermi surface are at 300 K, without spin–orbit coupling. The plasma frequency is Drude's, unscreened. All electrons are taken to have one mean free path λ, which isn't calculated. Correlations that make electrons heavier are left out."], "caution": "The crystal's structure or ground state is in some doubt; see the notes after the results.", "values": {"plasma_frequency_eV": 4.32, "rms_fermi_velocity_1e5_m_per_s": 4.42, "resistivity_times_mean_free_path_1e-16_ohm_m2": 12.3, "lowest_plasma_frequency_eV": 4.1, "highest_plasma_frequency_eV": 4.73, "resistivity_times_mean_free_path_along_best_axis_1e-16_ohm_m2": 9.89, "resistivity_times_mean_free_path_along_worst_axis_1e-16_ohm_m2": 14.0}, "structure": {"cell": {"a": 5.311, "c": 12.735}, "sites": [["Sc", "6c", 0, 0, 0.3742], ["Pt", "3a", 0, 0, 0], ["Al", "9d", 0.5, 0, 0.5]], "relaxed_in": "r²SCAN", "starting_structure": "a calculated one from the Alexandria database"}, "ground_state": {"method": "r²SCAN", "program": "dft", "energy_above_hull_meV_per_atom": 18, "magnetic_order": "none", "kind_of_order_is_decided_in_this_method": false}, "notes_on_the_results": {"notes": ["The plasma frequency is 4.10 eV in the ab plane and 4.73 along c, with a root mean square of 4.32. On their own k-mesh, these sums have 0.63 states per eV and atom at the Fermi level.", "The resistivity times λ is 14.0 × 10⁻¹⁶ Ω m² in the ab plane and 9.89 along c, with a harmonic mean of 12.3.", "The remaining notes are on the crystal's structure and ground state.", "The crystal lies 18 meV per atom above another structure of this formula, one from OQMD in space group P6_3/mmc.", "The magnetic order is undecided, since the lowest states are too close to rank with confidence."]}, "run_times": {"this_property": ["r²SCAN single point with band energies, 3 runs (6 atoms, 432 k-points): from 12 s (bands at 85 k-points) to 32 s (bands at 320 k-points) on 4 vCPUs (Intel Xeon), summing to 62 s.", "BoltzTraP2, band interpolation and Boltzmann transport, 2 runs (6 atoms, 5 bands): 4 s (85 irreducible k-points) and 4 s (231 irreducible k-points) on 4 vCPUs (AMD EPYC).", "Together these used 4.7 vCPU-minutes."]}}